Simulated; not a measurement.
{"formula": "CsNaTiF6", "space_group": "Pbcm", "property": "elastic stiffness", "method": {"name": "r²SCAN, from the stresses under strains of about 1% with the atoms relaxed, at 0 K", "program": "dft", "known_error": "In our tests of r²SCAN on semiconductors and insulators without moments, the bulk modulus was typically 6% from the measured one (167 crystals), and the shear modulus 4%, mostly too high (57)."}, "notes": ["The constants are the independent ones, in Voigt's notation, with x along a and y in the plane of a and b.", "The first three moduli are a polycrystal's, as Hill's means of Reuss's and Voigt's bounds, and they give the sound speeds and the Debye temperature. The hydrostatic bulk modulus is a single crystal's, in the limit of zero pressure. The minimum conductivity is Cahill's estimate of what vibrations alone would carry in the same solid fully disordered, at high temperature, and isn't the crystal's.", "An elastically stable crystal can still have unstable vibrations.", "The remaining notes are on the crystal's structure and ground state.", "The gap of a halide in r²SCAN is typically 25 to 35% too narrow, by our tests."], "values": {"bulk_modulus_GPa": 32.0, "shear_modulus_GPa": 12.9, "young_modulus_GPa": 34.0, "poisson_ratio": 0.32, "elastically_stable": true, "elastic_constants_GPa": {"C11": 58.2, "C12": 31.1, "C13": 17.2, "C22": 39.7, "C23": 15.2, "C33": 69.2, "C44": 12.2, "C55": 12.0, "C66": 10.4}, "density_g_per_cm3": 3.53, "hydrostatic_bulk_modulus_GPa": 31.2, "bulk_modulus_bounds_GPa": [31.2, 32.7], "shear_modulus_bounds_GPa": [11.9, 13.8], "universal_anisotropy_index": 0.85, "bulk_over_shear_modulus": 2.48, "young_moduli_along_x_y_z_GPa": [33.4, 22.5, 62.6], "linear_compressibilities_along_x_y_z_per_TPa": [4.94, 17.7, 9.32], "longitudinal_sound_speed_km_per_s": 3.73, "transverse_sound_speed_km_per_s": 1.91, "mean_sound_speed_km_per_s": 2.14, "debye_temperature_K": 250, "minimum_lattice_thermal_conductivity_W_per_m_K": 0.65}, "structure": {"cell": {"a": 6.591, "b": 10.915, "c": 8.315}, "sites": [["Cs", "4c", 0.1675, 0.25, 0], ["Na", "4d", 0.2964, 0.5697, 0.25], ["Ti", "4d", 0.273, 0.9233, 0.25], ["F", "4d", -0.002, 0.4751, 0.25], ["F", "4d", 0.182, 0.7606, 0.25], ["F", "4d", 0.3601, 0.0882, 0.25], ["F", "4d", 0.4522, 0.3771, 0.25], ["F", "8e", 0.2697, 0.5751, 0.5258]], "relaxed_in": "r²SCAN", "starting_structure": "a calculated one from the Materials Cloud three-dimensional crystals database, as copied in the data set Massive Atomic Diversity"}, "ground_state": {"method": "r²SCAN", "program": "dft", "energy_above_hull_meV_per_atom": 0, "magnetic_order": "none"}, "run_times": {"this_property": ["r²SCAN relaxation in a fixed cell for the elastic constants, 7 runs (36 atoms, 36 k-points): from 16 s (5 steps) to 79 s (6 steps) on 16 vCPUs, summing to 4.6 min."]}}